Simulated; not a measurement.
{"material": "amorphous Ge₃₈La₃₁Nb₃₁ oxide", "family": "optical oxide films and glasses", "design": {"base": "La", "second": "Ge", "second_percent": 38, "third": "Nb", "third_percent": 31, "fourth": null, "fourth_percent": 0}, "nominal_atomic_percent": {"Ge": 12.67, "La": 10.33, "Nb": 10.33, "O": 66.67}, "method": "One cell of this glass, which learned potentials quenched from the melt and DFT then relaxed. One cell's values scatter about the glass's. Springs kept the hot anions from pairing. So fast a quench leaves more disorder than a real glass has, and the composition may really crystallise or unmix. VASP then calculated the cells in r²SCAN+rVV10 at one k-point, without spin. A cell counts as relaxed if no force is over 0.15 eV/Å. A learned potential proposes how the ions follow a strain or a field, and directions in which it slides are pinned. That can leave one cell's modulus a fifth too high. The moduli are Voigt's averages, an upper bound. Neighbours are counted within 1.32 times the cation's usual distance to its three nearest anions, and their means are over the cations. The mean bond length averages each kind of bond's median. The formation energy is from the elements' crystals and molecules, whose runs had their own cutoff and k-meshes, with no correction. The electrons' responses are plain r²SCAN's. The spectrum is of independent electrons on a finer mesh, with the empty bands raised by HSE06's shift. Tauc's line is fitted where α is 30,000 to 200,000 per cm, and no gap is given where it ends well below the cells' lowest transitions. The index is at 633 nm, from ε∞ in a finite field, with that spectrum's dispersion.", "check_against_measurements": {"summary": "Against measurements on dense films and bulk glasses of oxides and oxynitrides, this method's mean error, and its root-mean-square error in a change, were: density 1% low and 5% (45 cases); Young's modulus 18% low and 21% (29 cases); index 1% high and 3% (34 cases); dielectric constant κ 3% low and 37% (76 cases); Tauc gap 13% low and 23% (31 cases, and 1 with no value). Over amorphous materials of all sorts, they were 1% high and 2% for 50 bond lengths, and 1% high and 13% for 53 coordination numbers. No formation energy or thermal conductivity was compared.", "properties": {"density": {"bar": "met", "least_change_taken_as_resolved": "12%"}, "Young's modulus": {"bar": "missed, with an error in a change of 21% (23% among films), against a bar of 11% and 64% for predicting no change", "least_change_taken_as_resolved": "26%"}, "refractive index": {"bar": "missed, with an error in a change of 4.1% among films, against a bar of 3.5% and 19% for predicting no change", "least_change_taken_as_resolved": "7%"}, "dielectric constant κ": {"bar": "missed, with an error in a change of 37% (45% among films), against a bar of 15% and 90% for predicting no change", "least_change_taken_as_resolved": "57%"}, "Tauc gap": {"bar": "missed, with an error in a change of 23%, against a bar of 9% and 39% for predicting no change", "least_change_taken_as_resolved": "26%"}, "mean bond length": {"bar": "missed, with an error in a change of 2.7% among films, against a bar of 2% and 22% for predicting no change", "least_change_taken_as_resolved": "4%"}, "mean coordination number": {"bar": "missed, with an error in a change of 13% (15% among films), against a bar of 10% and 69% for predicting no change", "least_change_taken_as_resolved": "17%"}}}, "known_limit": "In the comparison with measurements, five of nine films with much La or Zr had a calculated κ of 1.6 to 1.8 times the measured one, though two of LaLuO₃ had a third too little. So a rise in κ that comes from adding either may not be real.", "atoms_in_the_cell": {"Ge": 12, "La": 10, "Nb": 10, "O": 64}, "density_g_per_cm3": 4.934, "youngs_modulus_gpa": 62.586, "mean_coordination": 5.469, "mean_bond_length_angstrom": 2.113, "formation_energy_ev_per_atom": -2.745, "static_dielectric_constant": 15.617, "refractive_index": 1.949, "tauc_gap_ev": 4.788, "bulk_modulus_gpa": 57.984, "shear_modulus_gpa": 23.705, "electronic_dielectric_constant": 3.673, "hse06_gap_between_levels_at_gamma_ev": 4.585, "failures": [], "structure_from_the_learned_potential": {"cubic_cell_side_angstrom": 11.293, "positions_angstrom": {"Ge": [[10.758, 4.477, 8.251], [6.328, 4.432, 4.664], [2.903, 10.91, 9.068], [8.006, 4.922, 6.783], [11.138, 9.939, 3.805], [7.774, 10.89, 3.664], [10.927, 1.104, 1.951], [11.198, 3.383, 11.12], [7.635, 1.339, 1.312], [3.34, 8.697, 6.929], [5.395, 5.075, 8.781], [4.606, 6.012, 2.701]], "La": [[5.671, 8.588, 9.764], [8.385, 5.918, 10.502], [6.166, 7.939, 5.414], [11.179, 11.204, 10.021], [8.804, 1.511, 6.788], [10.351, 5.019, 2.838], [1.894, 5.607, 5.391], [1.028, 7.299, 9.158], [2.611, 3.518, 8.958], [2.082, 9.209, 1.297]], "Nb": [[5.817, 9.284, 2.008], [2.167, 5.748, 0.725], [3.878, 2.033, 5.704], [3.351, 10.584, 4.335], [5.498, 3.479, 0.498], [9.67, 7.628, 5.481], [8.797, 9.354, 8.384], [6.305, 0.762, 9.663], [9.393, 8.675, 1.462], [0.687, 2.285, 4.684]], "O": [[7.124, 10.368, 9.215], [7.923, 3.834, 5.293], [10.776, 1.733, 0.203], [8.197, 8.916, 6.657], [11.11, 8.713, 2.478], [6.516, 9.691, 3.973], [3.93, 5.879, 4.291], [8.424, 7.398, 4.228], [11.186, 3.115, 9.328], [2.114, 7.498, 7.015], [9.391, 3.82, 7.389], [2.57, 5.77, 10.12], [4.79, 3.846, 9.948], [2.723, 10.278, 7.402], [0.231, 2.6, 2.698], [3.837, 8.931, 5.232], [0.034, 4.022, 4.785], [9.314, 6.861, 1.288], [11.1, 0.418, 3.708], [4.664, 0.312, 5.312], [3.825, 1.974, 7.469], [5.26, 1.672, 11.058], [2.336, 3.224, 5.44], [5.52, 7.629, 2.862], [11.052, 6.662, 4.751], [10.566, 9.359, 5.345], [9.158, 9.979, 3.065], [6.463, 5.682, 5.941], [7.827, 1.053, 10.911], [2.397, 0.989, 4.576], [9.95, 9.419, 11.224], [1.66, 9.775, 3.845], [6.23, 5.127, 3.081], [2.059, 9.655, 10.058], [1.581, 3.802, 0.073], [9.442, 11.222, 8.4], [10.4, 5.807, 9.311], [5.213, 3.15, 4.998], [4.208, 4.662, 1.425], [9.125, 1.298, 2.206], [11.09, 1.65, 6.111], [10.007, 4.393, 0.534], [4.106, 4.972, 7.653], [5.819, 6.361, 9.876], [10.565, 8.828, 8.525], [3.362, 6.958, 1.684], [7.394, 8.828, 1.108], [4.908, 8.273, 7.547], [1.117, 7.26, 0.315], [8.014, 7.991, 9.436], [4.687, 9.203, 0.572], [4.62, 10.929, 9.376], [7.959, 0.699, 4.912], [7.121, 4.709, 8.318], [1.169, 5.347, 2.308], [6.852, 11.226, 2.122], [0.605, 11.077, 1.233], [9.051, 6.344, 6.813], [4.056, 10.368, 2.678], [6.529, 2.547, 1.891], [1.0, 4.938, 7.582], [1.931, 1.017, 9.337], [6.764, 1.742, 8.26], [7.003, 4.297, 0.047]]}}, "structure_relaxed_by_dft": {"cubic_cell_side_angstrom": 11.235, "positions_angstrom": {"Ge": [[10.567, 4.419, 8.244], [6.278, 4.4, 4.554], [2.891, 10.881, 8.97], [7.897, 4.837, 6.72], [11.052, 9.887, 3.712], [7.847, 10.919, 3.507], [10.796, 1.159, 2.067], [11.05, 3.462, 11.153], [7.539, 1.423, 1.256], [3.361, 8.673, 6.88], [5.258, 5.051, 8.688], [4.587, 6.028, 2.648]], "La": [[5.667, 8.568, 9.692], [8.244, 5.848, 10.517], [6.276, 7.94, 5.355], [11.148, 0.113, 10.097], [8.806, 1.333, 6.767], [10.286, 5.128, 3.016], [2.075, 5.549, 5.578], [0.914, 7.268, 9.158], [2.479, 3.466, 8.869], [2.132, 9.164, 1.272]], "Nb": [[5.886, 9.259, 1.948], [2.166, 5.712, 0.713], [3.927, 1.975, 5.764], [3.347, 10.526, 4.297], [5.367, 3.437, 0.448], [9.837, 7.603, 5.731], [8.811, 9.199, 8.345], [6.285, 0.769, 9.552], [9.485, 8.659, 1.26], [0.728, 2.285, 4.757]], "O": [[7.163, 10.359, 9.209], [7.883, 3.81, 5.172], [10.627, 1.818, 0.351], [7.984, 9.029, 6.718], [11.094, 8.594, 2.41], [6.625, 9.652, 3.855], [3.945, 5.813, 4.244], [8.549, 7.331, 4.465], [11.006, 3.063, 9.366], [2.152, 7.475, 7.119], [9.235, 3.677, 7.385], [2.468, 5.723, 10.027], [4.637, 3.816, 9.855], [2.715, 10.273, 7.297], [0.205, 2.646, 2.797], [3.783, 8.832, 5.156], [0.139, 4.053, 4.854], [9.236, 6.876, 1.296], [11.007, 0.451, 3.777], [4.66, 0.236, 5.353], [3.931, 1.925, 7.541], [5.216, 1.635, 10.991], [2.346, 3.148, 5.667], [5.577, 7.595, 2.792], [11.191, 6.676, 4.934], [10.482, 9.396, 5.281], [9.207, 9.951, 2.877], [6.39, 5.639, 5.85], [7.826, 1.15, 10.805], [2.448, 1.031, 4.557], [10.08, 9.184, 10.816], [1.649, 9.786, 3.74], [6.194, 5.088, 2.955], [2.009, 9.662, 9.968], [1.526, 3.782, 0.083], [9.612, 10.97, 8.39], [10.267, 5.692, 9.403], [5.177, 3.103, 4.929], [4.093, 4.691, 1.355], [8.962, 1.283, 2.295], [11.074, 1.671, 6.197], [9.854, 4.418, 0.697], [3.962, 4.97, 7.535], [5.678, 6.328, 9.811], [10.361, 8.263, 7.773], [3.329, 6.991, 1.694], [7.467, 8.868, 0.992], [4.943, 8.279, 7.48], [1.15, 7.286, 0.297], [7.973, 7.906, 9.429], [4.698, 9.16, 0.541], [4.611, 10.86, 9.291], [7.963, 0.674, 4.864], [6.963, 4.651, 8.239], [1.094, 5.367, 2.219], [6.791, 11.21, 2.026], [0.426, 11.012, 1.288], [8.99, 6.196, 6.879], [4.106, 10.323, 2.662], [6.42, 2.589, 1.891], [0.876, 4.922, 7.621], [1.938, 1.062, 9.281], [6.79, 1.708, 8.132], [6.894, 4.164, 11.163]]}}, "run_times": ["melt and quench on the learned potential PET-MAD-S 1.6 (with VASP's single points, to correct its pressure), 6 runs (96 to 99 atoms): 6,222 to 9,520 s each on 4 vCPUs (AMD EPYC).", "r²SCAN+rVV10 relaxation in VASP, 6 runs (96 to 99 atoms): 1,460 to 3,120 s each on 16 vCPUs (AMD EPYC, Intel Xeon).", "r²SCAN response to a field in VASP, 4 runs (96 to 99 atoms): 3,775 to 6,387 s each on 16 vCPUs (AMD EPYC).", "r²SCAN+rVV10 force constants in VASP, 4 runs (96 to 99 atoms): 1,272 to 2,353 s each on 16 vCPUs (AMD EPYC, Intel Xeon).", "r²SCAN+rVV10 elastic constants in VASP, 6 runs (96 to 99 atoms): 2,250 to 4,615 s each on 16 vCPUs (AMD EPYC, Intel Xeon).", "HSE06 levels in VASP, 4 runs (96 to 99 atoms): 366 to 473 s each on 16 vCPUs (AMD EPYC, Intel Xeon).", "r²SCAN optical spectrum in VASP, 4 runs (96 to 99 atoms): 1,115 to 1,600 s each on 16 vCPUs (AMD EPYC, Intel Xeon).", "r²SCAN response to a field in VASP (again, by damped steps, as the Born charges had missed their sum rule), 2 runs (96 atoms): 2,942 to 8,884 s each on 16 vCPUs (AMD EPYC, Intel Xeon)."]}